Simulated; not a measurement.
{"formula": "Cs2RuCl6", "space_group": "Fm-3m", "property": "magnetocrystalline anisotropy and orbital moments", "method": {"name": "r²SCAN with spin–orbit coupling, by second variation with a local stand-in for r²SCAN's exchange–correlation kernel in the spins' response", "program": "dft", "known_error": "Our tests hardly cover such a crystal, and so don't give its error."}, "notes": ["These values belong to the calculated collinear order, which may well not be the real one, and another order would have others.", "In the calculated order, spins are opposed in half of the Ru–Ru pairs at 7.16 Å and in all at 10.12 Å. The real crystal's pattern can be another.", "Orbital moments are means over a site's atoms, within atomic spheres, in second variation, and positive where parallel to the atom's spin.", "With 4d and 5d ions we have set three insulators against measurements, whose sizes are uncertain by a factor of two or three. For SrRu₂O₆ and NaOsO₃ r²SCAN gave the measured easy axis, but a smaller size, by up to about five times, or fifteen with canting left out. For (NH₄)₂ReF₆, with rubidium standing in for its ammonium, it gave about twice the size that a powder's susceptibility suggests, and the other sign.", "The finest k-mesh has 256 points, with 275 empty bands and a smearing of 0.05 eV.", "The anisotropy is for 0 K, and includes the dipolar energy. We haven't tested the orbital moments against measurements.", "The remaining notes are on the crystal's structure and ground state.", "Without a U, the gap in r²SCAN+rVV10 of a compound with moments on an open d shell can be several times too narrow.", "r²SCAN+rVV10 can choose the wrong magnetic order, or give one to a crystal that really has none."], "caution": "Some of these results are doubtful; see the notes after them.", "structure": {"cell": {"a": 10.119}, "sites": [["Cs", "8c", 0.25, 0.25, 0.25], ["Ru", "4a", 0, 0, 0], ["Cl", "24e", 0.2316, 0, 0]], "relaxed_in": "r²SCAN+rVV10", "starting_structure": "a calculated one from the Materials Cloud three-dimensional crystals database, as copied in the data set Massive Atomic Diversity"}, "values": {"anisotropy_constant_MJ_per_m3": 0.19, "anisotropy_energy_meV_per_magnetic_atom": 0.3, "easy_axis": "[0.03 1 −0.03]", "hard_axis": "[1 −0.05 −1]", "direction_is_clear_of_the_known_error": null, "orbital_moments_μB": {"spins along [0.03 1 −0.03]": {"Ru": 0.104, "Cl": 0.007}, "spins along [101]": {"Ru": 0.103, "Cl": 0.006}}}, "ground_state": {"method": "r²SCAN+rVV10", "program": "dft", "energy_above_hull_meV_per_atom": 0, "magnetic_order": "antiferromagnetic"}, "notes_on_the_results": {"notes": ["These values may be far off, even in sign, since it is an insulator whose Ru has 3 of one spin's d orbitals, and 1 of the other's, over 80% full. In a 4d or 5d ion with four d electrons, spin–orbit coupling may really cancel the moment.", "Spin–orbit coupling is added to the collinear state by second variation. In r²SCAN the spin moments within atomic spheres are Ru ±1.36; Cl ±0.05 and ±0.03 μB. Without spin–orbit coupling, and on a rough k-mesh, the gap is about 0.4 eV.", "The easiest direction comes out as [0.03 1 −0.03]. Spins along [101] cost 0.30 meV per magnetic atom more, and along [1 −0.05 −1], the hardest, 5.22. The barrier between the first two is K = 0.188 MJ/m³. In our tests on insulators semilocal functionals have missed by as much as this K, so which direction is easiest is in some doubt. The order has less symmetry than the crystal, and this is for the domain whose spins are reversed by the shortest step along [110] and kept by that along [011].", "In meV per magnetic atom, the energy along [101] less that along [0.03 1 −0.03] is made of +0.307 from spin–orbit coupling in second variation and −0.003 from the dipolar fields of every atom's moment, an anion's too (without a sample's shape). Half the change in each element's spin–orbit energy is Cs +0.000, Ru +0.419, Cl −0.106. That splits what two elements cause together equally between them, and would add up to the first part if second order were exact.", "The DFT code's own check of how the spins respond is poor here, so second variation may be far off a self-consistent result.", "The remaining notes are on the crystal's structure and ground state.", "A distortion to a lower symmetry strains the crystal by up to 1.3% and shifts atoms by up to 0.02 Å, which is averaged out in the structure that is given.", "The ground state leaves out spin–orbit coupling, which is strong on Ru, and can change or remove the moments, and with them the order and any gap."]}, "run_times": {"this_property": ["r²SCAN single point with force-theorem magnetic anisotropy, 2 runs (18 atoms, 32 k-points, spin-polarised): 2.3 min and 4.4 min (256-point k-mesh for the non-self-consistent bands) on 16 vCPUs (AMD EPYC).", "pymatgen, Ewald sums of magnetic dipoles: 1 s on 4 vCPUs (AMD EPYC).", "Together these used 1.8 vCPU-hours."]}}